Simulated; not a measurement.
{"series": "The ions of RuEt(CO)ₙ, in the gas", "what_changes": "the number of CO ligands, n", "about": "These values are gathered from the members' own records, and the series may have further members that aren't given here. A pair of members is compared in the methods that have both. The methods disagree on it if two put it in opposite orders, each by more than any stated margin, and it's otherwise too close to tell if one is within that margin. Signs are counted likewise. A percentage is null where the mean size is within the margin. Agreement between methods doesn't show that they're right.", "quantities": [{"quantity": "the vertical ionisation energy, in eV", "methods_and_checks": ["Single points in PySCF, in a triple-zeta basis with diffuse functions (quadruple zeta for CCSD(T)), on ωB97X-D3(BJ) structures, with a shared spin–orbit shift and, unless the value is vertical, zero-point energy. A member may never have been made. The check that follows covers only the members that are marked as within it. On 24 measured vertical ionisation energies of transition metals' compounds (d⁰ and d¹⁰ halides and oxides, metallocenes and two carbonyls), ωB97M-V is off by a mean of 0.22 eV (2.3%), which passes the limit of 5% that was set beforehand, as do its trends."], "members": [{"member": "RuEt", "note": "One start of RuEt rearranged or fell apart, and ended 0.5 eV lower in the search's def2-SVP. The values are for the intact form.", "ωB97M-V": 7.31, "PBE0-D3(BJ)": 7.26, "r²SCAN-D4": 7.26, "B2GP-PLYP-D3(BJ)": 7.26, "CCSD(T)": 7.27}, {"member": "RuEt(CO)", "note": "RuEt(CO) has 1 further Ru–H contact at a bonding distance (1.97 Å).", "ωB97M-V": 7.26, "PBE0-D3(BJ)": 7.27, "r²SCAN-D4": 7.32, "B2GP-PLYP-D3(BJ)": 7.43, "CCSD(T)": 7.34}, {"member": "RuEt(CO)2", "note": "RuEt(CO)2 has 1 further Ru–H contact at a bonding distance (1.87 Å).", "ωB97M-V": 8.34, "PBE0-D3(BJ)": 8.43, "r²SCAN-D4": 8.54, "B2GP-PLYP-D3(BJ)": 8.6, "CCSD(T)": 8.44}], "agreement": {"margin": 0.05, "all methods": {"on_each_member's_sign": {"agree": 3, "disagree": 0}, "on_each_pair's_order": {"agree": 2, "disagree": 0, "too_close_to_tell": 1}}, "PBE0-D3(BJ) against ωB97M-V": {"on_each_member's_sign": {"agree": 3, "disagree": 0}, "on_each_pair's_order": {"agree": 2, "disagree": 0, "too_close_to_tell": 1}, "mean_difference": 0.0167, "mean_absolute_difference_as_percent_of_the_mean_size": 0.7, "mean_absolute_difference_in_changes_between_members_as_percent_of_their_mean_size": 13.0}, "r²SCAN-D4 against ωB97M-V": {"on_each_member's_sign": {"agree": 3, "disagree": 0}, "on_each_pair's_order": {"agree": 2, "disagree": 0, "too_close_to_tell": 1}, "mean_difference": 0.07, "mean_absolute_difference_as_percent_of_the_mean_size": 1.4, "mean_absolute_difference_in_changes_between_members_as_percent_of_their_mean_size": 23.1}, "B2GP-PLYP-D3(BJ) against ωB97M-V": {"on_each_member's_sign": {"agree": 3, "disagree": 0}, "on_each_pair's_order": {"agree": 2, "disagree": 0, "too_close_to_tell": 1}, "mean_difference": 0.127, "mean_absolute_difference_as_percent_of_the_mean_size": 2.1, "mean_absolute_difference_in_changes_between_members_as_percent_of_their_mean_size": 28.7}, "CCSD(T) against ωB97M-V": {"on_each_member's_sign": {"agree": 3, "disagree": 0}, "on_each_pair's_order": {"agree": 2, "disagree": 0, "too_close_to_tell": 1}, "mean_difference": 0.0467, "mean_absolute_difference_as_percent_of_the_mean_size": 1.0, "mean_absolute_difference_in_changes_between_members_as_percent_of_their_mean_size": 13.0}}}, {"quantity": "the adiabatic ionisation energy, in eV", "methods_and_checks": ["Single points in PySCF, in a triple-zeta basis with diffuse functions (quadruple zeta for CCSD(T)), on ωB97X-D3(BJ) structures, with a shared spin–orbit shift and, unless the value is vertical, zero-point energy. A member may never have been made. Each ion has the lowest form that any start reached. Other isomers weren't searched for, and may lie lower. The check that follows covers only the members that are marked as within it. On 23 measured adiabatic ionisation energies of transition metals' compounds (small oxides, carbonyls, Cp compounds and three monofluorides), ωB97M-V is off by a mean of 0.22 eV (2.9%), which passes the limit of 5% that was set beforehand, as do its trends."], "members": [{"member": "RuEt", "note": "RuEt⁺ has 1 new Ru–C contact at a bonding distance (2.28 Å) and 1 new Ru–H contact at a bonding distance (1.75 Å). So this value isn't comparable with an intact ion's. One start of RuEt rearranged or fell apart, and ended 0.5 eV lower in the search's def2-SVP. The values are for the intact form.", "ωB97M-V": 6.53, "PBE0-D3(BJ)": 6.7, "r²SCAN-D4": 6.75, "B2GP-PLYP-D3(BJ)": 6.72, "CCSD(T)": 6.7}, {"member": "RuEt(CO)", "note": "RuEt(CO) has 1 further Ru–H contact at a bonding distance (1.97 Å). RuEt(CO)⁺ has 1 stretched or broken C–H bond (2.14 Å). So this value isn't comparable with an intact ion's. The triplet of RuEt(CO)⁺ lies too close to its singlet to be sure of its spin.", "ωB97M-V": 6.94, "PBE0-D3(BJ)": 7.03, "r²SCAN-D4": 6.94, "B2GP-PLYP-D3(BJ)": 6.98, "CCSD(T)": 6.9}, {"member": "RuEt(CO)2", "note": "RuEt(CO)2 has 1 further Ru–H contact at a bonding distance (1.87 Å).", "ωB97M-V": 6.99, "PBE0-D3(BJ)": 7.06, "r²SCAN-D4": 7.07, "B2GP-PLYP-D3(BJ)": 7.01, "CCSD(T)": 6.96}], "agreement": {"margin": 0.05, "all methods": {"on_each_member's_sign": {"agree": 3, "disagree": 0}, "on_each_pair's_order": {"agree": 2, "disagree": 0, "too_close_to_tell": 1}}, "PBE0-D3(BJ) against ωB97M-V": {"on_each_member's_sign": {"agree": 3, "disagree": 0}, "on_each_pair's_order": {"agree": 2, "disagree": 0, "too_close_to_tell": 1}, "mean_difference": 0.11, "mean_absolute_difference_as_percent_of_the_mean_size": 1.6, "mean_absolute_difference_in_changes_between_members_as_percent_of_their_mean_size": 21.7}, "r²SCAN-D4 against ωB97M-V": {"on_each_member's_sign": {"agree": 3, "disagree": 0}, "on_each_pair's_order": {"agree": 2, "disagree": 0, "too_close_to_tell": 1}, "mean_difference": 0.1, "mean_absolute_difference_as_percent_of_the_mean_size": 1.5, "mean_absolute_difference_in_changes_between_members_as_percent_of_their_mean_size": 47.8}, "B2GP-PLYP-D3(BJ) against ωB97M-V": {"on_each_member's_sign": {"agree": 3, "disagree": 0}, "on_each_pair's_order": {"agree": 2, "disagree": 0, "too_close_to_tell": 1}, "mean_difference": 0.0833, "mean_absolute_difference_as_percent_of_the_mean_size": 1.2, "mean_absolute_difference_in_changes_between_members_as_percent_of_their_mean_size": 37.0}, "CCSD(T) against ωB97M-V": {"on_each_member's_sign": {"agree": 3, "disagree": 0}, "on_each_pair's_order": {"agree": 2, "disagree": 0, "too_close_to_tell": 1}, "mean_difference": 0.0333, "mean_absolute_difference_as_percent_of_the_mean_size": 1.2, "mean_absolute_difference_in_changes_between_members_as_percent_of_their_mean_size": 45.7}}}, {"quantity": "the adiabatic electron affinity, in eV", "methods_and_checks": ["Single points in PySCF, in a triple-zeta basis with diffuse functions (quadruple zeta for CCSD(T)), on ωB97X-D3(BJ) structures, with a shared spin–orbit shift and, unless the value is vertical, zero-point energy. A member may never have been made. Each ion has the lowest form that any start reached. Other isomers weren't searched for, and may lie lower. The check that follows covers only the members that are marked as within it. On 36 measured adiabatic electron affinities of transition metals' compounds (mostly oxides and carbonyls, with only two halides), ωB97M-V is off by a mean of 0.20 eV (9.8%), which passes the limit of 12% that was set beforehand, as do its trends."], "members": [{"member": "RuEt", "note": "One start of RuEt rearranged or fell apart, and ended 0.5 eV lower in the search's def2-SVP. The values are for the intact form. In ωB97M-V, RuEt⁻ is a mixture of spins (⟨S²⟩ is 2.23, against 2.00 for a pure triplet), and no energy is corrected for that.", "ωB97M-V": 0.68, "PBE0-D3(BJ)": 0.61, "r²SCAN-D4": 0.73, "B2GP-PLYP-D3(BJ)": 0.56, "CCSD(T)": 0.83}, {"member": "RuEt(CO)", "note": "RuEt(CO) has 1 further Ru–H contact at a bonding distance (1.97 Å). ωB97M-V is 0.47 eV from CCSD(T) for this value, so the main value is unsure. The triplet of RuEt(CO)⁻ lies too close to its singlet to be sure of its spin.", "ωB97M-V": 0.69, "PBE0-D3(BJ)": 0.76, "r²SCAN-D4": 0.94, "B2GP-PLYP-D3(BJ)": 1.29, "CCSD(T)": 1.16}, {"member": "RuEt(CO)2", "note": "RuEt(CO)2 has 1 further Ru–H contact at a bonding distance (1.87 Å). ωB97M-V is 0.44 eV from CCSD(T) for this value, so the main value is unsure.", "ωB97M-V": 1.5, "PBE0-D3(BJ)": 1.61, "r²SCAN-D4": 1.75, "B2GP-PLYP-D3(BJ)": 2.15, "CCSD(T)": 1.94}], "agreement": {"margin": 0.05, "all methods": {"on_each_member's_sign": {"agree": 3, "disagree": 0}, "on_each_pair's_order": {"agree": 2, "disagree": 0, "too_close_to_tell": 1}}, "PBE0-D3(BJ) against ωB97M-V": {"on_each_member's_sign": {"agree": 3, "disagree": 0}, "on_each_pair's_order": {"agree": 2, "disagree": 0, "too_close_to_tell": 1}, "mean_difference": 0.0367, "mean_absolute_difference_as_percent_of_the_mean_size": 8.7, "mean_absolute_difference_in_changes_between_members_as_percent_of_their_mean_size": 22.0}, "r²SCAN-D4 against ωB97M-V": {"on_each_member's_sign": {"agree": 3, "disagree": 0}, "on_each_pair's_order": {"agree": 2, "disagree": 0, "too_close_to_tell": 1}, "mean_difference": 0.183, "mean_absolute_difference_as_percent_of_the_mean_size": 19.2, "mean_absolute_difference_in_changes_between_members_as_percent_of_their_mean_size": 24.4}, "B2GP-PLYP-D3(BJ) against ωB97M-V": {"on_each_member's_sign": {"agree": 3, "disagree": 0}, "on_each_pair's_order": {"agree": 2, "disagree": 0, "too_close_to_tell": 1}, "mean_difference": 0.377, "mean_absolute_difference_as_percent_of_the_mean_size": 47.7, "mean_absolute_difference_in_changes_between_members_as_percent_of_their_mean_size": 93.9}, "CCSD(T) against ωB97M-V": {"on_each_member's_sign": {"agree": 3, "disagree": 0}, "on_each_pair's_order": {"agree": 2, "disagree": 0, "too_close_to_tell": 1}, "mean_difference": 0.353, "mean_absolute_difference_as_percent_of_the_mean_size": 36.9, "mean_absolute_difference_in_changes_between_members_as_percent_of_their_mean_size": 39.0}}}, {"quantity": "the peak of the total cross section for ionisation by electrons, in Å²", "methods_and_checks": ["The binary-encounter-Bethe (BEB) model, on PySCF's Hartree–Fock orbitals with its threshold moved to DFT's ionisation energy, or on G₀W₀'s levels from ωB97X-D3(BJ). Both have core potentials beyond Ne. On 1 measured peak cross section of a transition metal's compound, BEB on Hartree–Fock's levels is off by 0.30 Å² (2.0%), but that is too few to judge."], "members": [{"member": "RuEt", "note": "One start of RuEt rearranged or fell apart, and ended 0.5 eV lower in the search's def2-SVP. The values are for the intact form.", "BEB on Hartree–Fock's levels": 12.8, "BEB on G₀W₀'s levels": 14.9}, {"member": "RuEt(CO)", "note": "RuEt(CO) has 1 further Ru–H contact at a bonding distance (1.97 Å).", "BEB on Hartree–Fock's levels": 14.5, "BEB on G₀W₀'s levels": 17.2}, {"member": "RuEt(CO)2", "note": "RuEt(CO)2 has 1 further Ru–H contact at a bonding distance (1.87 Å).", "BEB on Hartree–Fock's levels": 15.9, "BEB on G₀W₀'s levels": 18.9}], "agreement": {"BEB on G₀W₀'s levels against BEB on Hartree–Fock's levels": {"on_each_member's_sign": {"agree": 3, "disagree": 0}, "on_each_pair's_order": {"agree": 3, "disagree": 0}, "mean_difference": 2.6, "mean_absolute_difference_as_percent_of_the_mean_size": 18.1, "mean_absolute_difference_in_changes_between_members_as_percent_of_their_mean_size": 29.0}}}, {"quantity": "the mean static electronic polarisability, in Å³", "methods_and_checks": ["ωB97M-V without its VV10 term, in PySCF, with all electrons in x2c-TZVPPall and diffuse functions. The polarisability is the electronic part alone, from the dipole in small static fields. The check that follows covers only the members that are marked as within it. On 16 measured polarisabilities (of hydrides, halides, three metallocenes and OsO4), ωB97M-V is off by a mean of 0.31 Å³ (3.6%), which passes the limit of 6% that was set beforehand, as do its trends."], "members": [{"member": "RuEt", "note": "One start of RuEt rearranged or fell apart, and ended 0.5 eV lower in the search's def2-SVP. The values are for the intact form.", "ωB97M-V": 11.5}, {"member": "RuEt(CO)", "note": "RuEt(CO) has 1 further Ru–H contact at a bonding distance (1.97 Å).", "ωB97M-V": 11.9}, {"member": "RuEt(CO)2", "note": "RuEt(CO)2 has 1 further Ru–H contact at a bonding distance (1.87 Å).", "ωB97M-V": 13.9}]}]}